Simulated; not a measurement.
{"formula": "InP", "space_group": "F-43m", "property": "sound speeds, the Debye temperature, and rough estimates of the thermal conductivity", "method": {"name": "Christoffel's equation for sound, starting from the crystal as relaxed in revTPSS", "program": "VASP 6.6.1", "run_in": "revTPSS", "by_quantity": ["Debye temperature, longitudinal speed of sound, transverse speed of sound: revTPSS, from the elastic constants"], "in_general": "The elastic constants, from strained cells in the ground state's own method, give the speeds and the Debye temperature. Cahill's model gives the conductivity of a glass, and Slack's formula a rough one for the crystal, with no scattering calculated and the anharmonicity guessed from Poisson's ratio. In our test on 51 measured crystals, with r²SCAN's elastic constants, Slack's was typically off by a factor of 2.6, either way. The ground state's own program gives the stresses. Our own scripts fit the elastic constants to them, and apply the published formulas."}, "values": {"longitudinal_sound_speed_of_a_polycrystal_in_km/s": 4.7, "shear_sound_speed_of_a_polycrystal_in_km/s": 2.54, "Debye_mean_of_the_sound_speeds_in_km/s": 2.81, "highest_sound_speed_in_any_direction_in_km/s": 5.01, "lowest_sound_speed_in_any_direction_in_km/s": 2.04, "acoustic_impedance_of_a_polycrystal_in_MRayl": 22.1, "Debye_temperature_from_the_elastic_constants_in_K": 283, "least_lattice_thermal_conductivity_at_300_K_by_Cahill's_model_in_W/(m_K)": 0.59, "lattice_thermal_conductivity_at_300_K_by_Slack's_formula_in_W/(m_K)": 10.6}, "structure": {"cell": {"a": 5.909}, "sites": [["In", "4a", 0, 0, 0], ["P", "4c", 0.25, 0.25, 0.25]], "relaxed_in": "revTPSS", "starting_structure": "a measured one from the Crystallography Open Database"}, "notes_on_the_results": {"notes": ["Sound, from the elastic constants by VASP's revTPSS: in a polycrystal 4.70 km/s lengthwise and 2.54 in shear, from a bulk modulus of 63.4 GPa, a shear modulus of 30.3 GPa and a density of 4.69 g/cm³. Its acoustic impedance is 22.1 MRayl.", "The three waves' speeds in km/s are 4.36, 2.95 and 2.95 along a. Over all directions they range from 2.04 to 5.01.", "Debye temperature: 283 K, from a mean speed of 2.81 km/s, which is over the single crystal's directions and weights the slowest waves most.", "Cahill's model gives 0.59 W/(m K) at 300 K for the conductivity that its lattice would have as a glass, which is roughly the least that it could have.", "Slack's formula gives 11 W/(m K) at 300 K, for 2 atoms in the primitive cell and a Grüneisen parameter of 1.73, which is only guessed from Poisson's ratio, 0.29. No scattering of phonons was calculated."]}, "run_times": {"this_calculation": ["The learned potential PET-OMat, finite-difference Hessian to precondition DFT's relaxation, 2 runs (2 atoms): 8 s each on 4 vCPUs (AMD EPYC).", "VASP, revTPSS relaxation in a fixed cell for the elastic constants, 2 runs (2 atoms, 1,024 k-points, 3 steps): 87 to 91 s each on 16 vCPUs (AMD EPYC).", "Together these used 49 vCPU-minutes."]}}